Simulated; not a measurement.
{"formula": "Ga2GeSe", "space_group": "I-42d", "property": "point defect", "of": {"defect": "Se vacancy"}, "method": {"name": "DD-RSH-CAM supercell at one k-point, with the atoms held where r²SCAN left them after a search in PBEsol, and corrected for its size", "program": "VASP 6.6.1, with our DFT code for the band gap and the permittivities, and pydefect 0.10.1 for the correction", "known_error": "Seven anion vacancies' levels were 0.2 eV from measured ones on average."}, "notes": ["Charges from +2 to −4 were calculated, in a supercell of 48 atoms whose images lie 10.7 Å apart. There, at one mean-value k-point, away from Γ, VASP relaxed 20 defect structures with PBEsol, and then, with r²SCAN, the best at each charge that the defect held. A relaxation stops, often at its first step in the second functional, once it is predicted to gain under 4 meV more in the first or 8 meV in the second, and that gain is counted. One that runs out of steps may have up to 50 meV left. The size correction (after Kumagai and Oba) uses a static permittivity of 15.5 to 16.4 by axis."], "caution": "Some of these results are doubtful; see the notes after them.", "structure": {"cell": {"a": 5.728, "c": 11.579}, "sites": [["Ga", "8d", 0.2283, 0.25, 0.125], ["Ge", "4a", 0, 0, 0], ["Se", "4b", 0, 0, 0.5]], "relaxed_in": "r²SCAN", "starting_structure": "a calculated one from the Alexandria database"}, "values": {"host_band_gap_eV": 1.33, "stable_charges": [2, 0, -2], "further_charges_may_be_stable": true, "transition_levels": [{"charges": "+2/0", "above_valence_band_eV": 0.48, "below_conduction_band_eV": 0.85}, {"charges": "0/-2", "above_valence_band_eV": 1.05, "below_conduction_band_eV": 0.29}]}, "ground_state": {"method": "r²SCAN", "program": "our DFT code", "energy_above_hull_meV_per_atom": 0, "magnetic_order": "none"}, "notes_on_the_results": {"notes": ["VASP then ran DD-RSH-CAM on six of the defect's structures and on the perfect cell, with the atoms held. Those are the states that were stable in r²SCAN or might become so, and the hybrid hasn't tested any other charge. The valence-band top is the perfect cell's highest level, moved by r²SCAN's step from its k-point to the true top, and the gap of 1.3 eV is DD-RSH-CAM's by our DFT code. DD-RSH-CAM's share of exact exchange falls from 100% at short range to 8% at long range, which is the inverse of the crystal's electronic permittivity, and is half way between at 0.4 Å.", "As the Fermi level rises through the gap, the defect's charge goes from +2 to 0, then −2. (+2/0) lies 0.48 eV above the valence-band top and 0.85 eV below the conduction-band bottom. It takes more than one electron at once (negative U), and there the charge +1 lies 0.23 eV higher. (0/−2) lies 1.05 eV above the valence-band top and 0.29 eV below the conduction-band bottom. It takes more than one electron at once (negative U), and there the charge −1 lies 0.17 eV higher.", "Counting from the valence-band top, the study from r²SCAN's energies, in HSE06's gap of 1.2 eV, has (+2/0) at 0.41 eV; (0/−2) at 0.97 eV. That puts (+2/0) 0.79 eV and (0/−2) 0.23 eV below HSE06's conduction-band bottom.", "At a charge of +2, its 4 nearest Ga (at first 2.56 Å away) move about 0.4 Å outwards. At a charge of 0, its 4 nearest Ga (at first 2.56 Å away) move by up to 0.4 Å outwards and 0.6 Å inwards. At a charge of −2, its 4 nearest Ga (at first 2.56 Å away) move about 0.55 Å inwards.", "That near the conduction-band bottom, and at so high a charge, (0/−2) may not lie in the gap at all, given the error of the correction for the cell's size.", "The study in r²SCAN has these doubts, which the hybrid hasn't tested. With the Fermi level at the conduction-band bottom, Ge on Se's site and a distant vacancy of Ge together cost 0.9 eV less, so there this vacancy may turn into such a pair.", "The remaining notes are on the crystal's structure and ground state.", "At its size, the gap in r²SCAN is typically 20 to 40% too narrow, by our tests, and can be under half the real one."]}, "run_times": {"this_property": ["Our DFT code, r²SCAN DFPT permittivity and Born charges with their ground state (8 atoms, 147 k-points, further k-points of its own for the field's response): 59 s on 16 vCPUs (AMD EPYC).", "Our DFT code, RPA@r²SCAN dielectric matrix at one q-point with its ground state (8 atoms, 4 k-points, 793 empty bands, 150 eV screening cutoff): 16 s on 16 vCPUs (AMD EPYC).", "Our DFT code, DD-RSH-CAM single point (8 atoms, 75 k-points): 42 s on 16 vCPUs (AMD EPYC).", "Our DFT code, DD-RSH-CAM's screened stand-in single point with band energies (8 atoms, 75 k-points, bands at 1 k-point): 53 s on 16 vCPUs (AMD EPYC).", "Our DFT code, r²SCAN single point (8 atoms, 75 k-points): 15 s on 4 vCPUs (Intel Xeon).", "Our DFT code, HSE06 single point with band energies (8 atoms, 75 k-points, bands at 1 k-point): 26 s on 16 vCPUs (AMD EPYC).", "Our DFT code, r²SCAN single point with band energies (8 atoms, 5×5×5 k-mesh, bands at 4 k-points): 10 s on 4 vCPUs (AMD EPYC).", "Our DFT code, r²SCAN DFPT Γ-point phonons, permittivity and Born charges with their ground state (8 atoms, 147 k-points, further k-points of its own for the field's response): 79 s on 16 vCPUs (AMD EPYC).", "pydefect, finite-size charge corrections, 28 runs: 2 to 3 s each on 4 vCPUs, summing to 65 s.", "Its runs, timed or not, include those on the perfect crystal, and the semilocal search for the defect's structures."]}}